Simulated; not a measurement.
{"material": "amorphous Ti₇₄Nb₂₀Si₆ oxide", "nominal_atomic_percent": {"Nb": 6.45, "O": 67.74, "Si": 1.94, "Ti": 23.87}, "how_its_cells_were_made": "The learned potential PET-MAD-S 1.6 cooled 6 melts of about 98 atoms (starting temperature 2700 to 3200 K) at 59 to 71 K/ps, with its pressure corrected to DFT's, to 45% of their starting temperature, and then to 300 K in a few ps. VASP, in r²SCAN+rVV10 without spin, then relaxed each glass's atoms and volume at 0 K. Springs kept the hot anions from pairing. So fast a quench leaves more disorder than a real glass has, and the composition may really crystallise or unmix.", "cell": "Number 4 of 6. One cell's values scatter about the glass's.", "atoms_in_the_cell": {"Nb": 6, "O": 65, "Si": 2, "Ti": 23}, "structure": {"method": "A learned potential's quench, last relaxed in r²SCAN+rVV10 by our DFT code.", "cubic_cell_side_angstrom": 10.44, "positions_angstrom": {"Nb": [[6.57, 4.1, 3.15], [4.87, 0.77, 3.31], [4.95, 10.42, 6.41], [8.05, 4.83, 8.25], [6.8, 8.68, 3.54], [9.85, 5.81, 2.23]], "O": [[9.77, 9.35, 0.15], [3.12, 5.94, 0.72], [8.72, 0.53, 5.69], [6.88, 2.64, 0.0], [1.02, 10.27, 1.92], [7.18, 5.24, 9.87], [4.04, 3.56, 9.28], [7.3, 7.76, 9.9], [9.81, 5.26, 4.16], [3.09, 8.3, 2.44], [7.33, 0.14, 0.26], [6.53, 3.74, 7.69], [8.98, 4.55, 6.44], [5.43, 7.5, 3.67], [2.44, 5.98, 8.7], [4.63, 1.56, 5.21], [8.25, 7.86, 4.54], [7.38, 6.41, 7.13], [8.04, 2.92, 2.62], [6.33, 10.27, 4.58], [3.5, 6.31, 5.39], [1.75, 8.26, 4.52], [5.43, 1.61, 7.48], [1.86, 0.78, 4.8], [4.98, 8.43, 6.57], [5.49, 9.25, 9.24], [5.59, 9.8, 2.17], [5.1, 6.76, 8.54], [0.6, 8.09, 8.84], [5.6, 2.31, 2.63], [10.17, 7.12, 6.08], [8.08, 0.44, 2.73], [1.71, 3.73, 4.59], [1.65, 3.03, 8.99], [0.84, 4.77, 1.6], [10.37, 9.87, 4.23], [9.33, 3.58, 8.95], [3.85, 9.68, 4.7], [7.08, 5.3, 4.58], [3.23, 0.73, 2.59], [9.65, 6.14, 8.54], [7.39, 8.09, 1.84], [3.79, 3.86, 6.63], [3.06, 5.33, 3.03], [9.21, 6.56, 0.6], [4.95, 4.0, 4.45], [10.43, 7.47, 2.74], [5.64, 5.19, 1.93], [1.33, 0.6, 9.75], [0.23, 2.43, 6.81], [8.5, 8.54, 8.05], [7.02, 2.69, 5.01], [2.16, 8.03, 7.04], [2.96, 8.67, 9.59], [9.92, 2.33, 4.43], [7.96, 5.35, 2.23], [9.79, 1.53, 0.6], [0.3, 10.25, 7.2], [4.44, 1.27, 10.07], [8.8, 1.09, 8.55], [6.74, 9.92, 7.14], [3.3, 10.38, 7.38], [2.86, 3.22, 1.26], [1.22, 4.89, 6.84], [5.15, 7.38, 0.75]], "Si": [[0.28, 0.16, 0.55], [2.47, 4.75, 1.62]], "Ti": [[6.28, 9.16, 0.45], [8.33, 6.1, 5.56], [0.74, 6.65, 7.6], [4.09, 6.94, 2.31], [8.01, 1.57, 1.14], [6.39, 8.15, 8.09], [8.62, 10.23, 7.38], [5.6, 2.48, 9.22], [8.23, 1.55, 4.17], [3.34, 8.06, 5.63], [3.28, 4.62, 4.88], [0.3, 0.84, 5.61], [10.35, 8.12, 4.47], [0.09, 3.88, 5.36], [2.61, 4.32, 8.01], [6.99, 6.32, 0.88], [2.01, 9.93, 3.44], [3.81, 7.07, 9.68], [1.94, 9.47, 8.31], [5.55, 3.03, 6.11], [9.35, 7.85, 9.64], [2.93, 2.23, 10.19], [10.32, 2.15, 8.6]]}}, "density": {"method": "The volume that VASP's r²SCAN+rVV10 gave after the learned potential's quench.", "known_error": "It was 4% from the measured density (root mean square) in 45 oxide glasses and dense films.", "g_per_cm3": 4.02}, "thermal_conductivity": {"method": "Calculated by the harmonic theory of Allen and Feldman, in r²SCAN+rVV10 without spin, by our plane-wave PAW DFT code. That relaxed the cell's atoms again at its volume, to 0.003 eV/Å, and found its force constants by perturbation theory, at 500 eV and Γ. They were interpolated to 4×4×4 wavevectors, with the long-ranged forces of the Born charges. A mode's diffusivity sums its couplings to the others by the heat flux, and we gave that sum's delta function a Gaussian's standard deviation of 1.3 meV, which is four spacings of the lower half of the modes. The modes have Bose–Einstein statistics, and the structure is frozen at every temperature. Anharmonicity, the long free paths of sound waves, any electrons' heat and a film's interfaces are left out.", "known_error": "It usually reads low, and it failed its check on films. For about 55 bulk oxide glasses at room temperature, it gave a median 0.8 of the measured value, and 0.65 to 1.1 for eight in ten. About a quarter of those were measured as diffusivities, which we multiplied by our own heat capacities. For 19 oxide and nitride films the median was 0.8 too, but that range was 0.5 to 1.6, and it predicted the changes between one laboratory's films no better than assuming none. In–Zn and In–Ga–Zn oxides read 0.45 to 0.75, and no oxide of Hf or Zr could be checked. Other temperatures are nearly unchecked, and the cold values can be much lower still, as Si₃N₄'s was at 100 K.", "at_300_k_w_per_m_k": 1.09, "along_x_y_and_z_at_300_k_w_per_m_k": [1.13, 1.05, 1.1], "by_temperature_w_per_m_k": {"100 K": 0.501, "150 K": 0.725, "200 K": 0.889, "250 K": 1.01, "300 K": 1.09, "400 K": 1.2, "500 K": 1.27, "600 K": 1.31}}, "dielectric_response": {"method": "Perturbation theory in r²SCAN+rVV10 by our DFT code, on a shifted 2×2×2 mesh, with the ions' part from the harmonic modes at Γ. One soft mode can dominate that part in a cell.", "known_error": "These weren't themselves checked against measurements. In 356 oxide cells both constants were a median 2% above those of a method in VASP, whose static constant erred by about 25% against measured oxides. That one was 1.6 to 1.8 times too high for five of nine films with much La or Zr, and only 0.4 to 0.6 of the four highest measured constants, those of Nb₂O₅, SrTa₂O₆, LaLuO₃ and a bismuth borate.", "electronic_dielectric_constant": 5.19, "static_dielectric_constant": 28.5, "mean_born_charges_e": {"Nb": 6.41, "O": -2.57, "Si": 4.3, "Ti": 5.21}}, "run_times": ["r²SCAN+rVV10 relaxation, perturbation theory with a field and Allen–Feldman sums in our DFT code (96 atoms): 555 s on 16 vCPUs (AMD EPYC)."]}